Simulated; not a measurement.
{"step": "Si3H8* + Br* → SiH3SiH2SiH2* + HBr*", "face": "TiSi(210)", "about": "Part of a network of reactions for the thermal atomic layer deposition of TiSi on itself. The slab was cut from the crystal at rev-vdW-DF2's lattice (a = 6.520, b = 3.632, c = 4.994 Å), and is 8.2 Å thick, with its lowest 56% of atoms held and Si outermost. In rev-vdW-DF2 it had the lowest surface energy of 38 endings of 9 low-index faces that aren't polar, each in its smallest cell, at chemical potentials midway between those of the film's equilibria with its two neighbouring solids. In rev-vdW-DF2's tests of this slab with Cl, CO and an adatom, a finer k-mesh than the energies' moved an energy of adsorption by up to 0.005 eV (0.3%), a wider cell (where the site was the same) by 0.006 eV (0.4%), and more held layers by 0.03 eV (1.6%), where the percentages are of those energies' mean size.", "method": "Plane-wave PAW DFT in our DFT code. rev-vdW-DF2 made the structures and vibrations, from starts that learned potentials proposed, and r²SCAN+rVV10, optB88-vdW and RPBE are single points on those structures. optB88-vdW is close kin to rev-vdW-DF2, so their agreement shows little, and RPBE has no dispersion, so it binds large fragments too weakly. A star marks what is adsorbed. Each fragment is alone in its cell on a clean face, where a film that grows is crowded and rough. Energies are electronic, with no zero-point energy unless they say so. The slab is Ti32Si32, with its lowest 36 atoms held, in a cell of 0.97 nm² by 25 Å, with a dipole correction. Its k-mesh is 2×2 shifted for structures and 3×3 shifted for energies, which are extrapolated from a Gaussian smearing of 0.2 eV. Each energy had a search for lower electronic states. rev-vdW-DF2's also tested for a magnet, and the other methods have spin only where it found one. Wavenumbers are with the slab held still, so by the reduced mass the stretch of a bond to one of its atoms is too low, by up to about half where that atom is much the lighter. Reactants and products are each at their lowest found, and apart, from runs that aren't among those timed here. For a metal complex that any cycle doses, a whole silane, H2, O2, O3 and N2O, that is only among the forms in which it lands from the gas. Atoms count as bonded within 1.22 times the sum of their covalent radii plus 0.1 Å, and hollows of different stacking aren't told apart.", "search": "The learned potential PET-MAD began 18 scans and 40 guesses with the bonds half made, and refined the lowest, which it also tried at 24 other places. Another learned potential climbed from 32 copies of the lowest tops. DFT tried 2 of the lowest paths, and a lower one may exist. Moves between sites and conformers are taken to be faster than the step. One calculator jumped between all these structures, which is the likely cause of any warning on its trajectory's energy.", "known_errors": ["Against 15 barriers of small molecules on Ru, Rh, Ir and NiAl, derived from measurements (three are those of functionals that match molecular beams, one of them RPBE), the mean absolute error was 0.41 eV (46% of the mean size) in rev-vdW-DF2, 0.50 (55%) in r²SCAN+rVV10, 0.35 (39%) in optB88-vdW and 0.16 (18%) in RPBE. On average rev-vdW-DF2 put the 7 from the gas 0.56 eV (77%) too low, the 5 splittings on the surface 0.29 eV (31%) too low and the 3 recombinations 0.28 eV (22%) too high. In rev-vdW-DF2, 29 differences between them of over 0.2 eV (0.87 on average) were 58% off, and 86% had the right sign. So rev-vdW-DF2 missed our pass mark (0.2 eV and 25%, with differences under 50% off and 85% right in sign). RPBE met it. Trends between faces are barely tested. No measured case had a halogen, a precursor or a large ligand, or was on Mo or a silicide.", "A random 162 steps were searched again on PET-MAD alone, about three times as hard and from another seed. In rev-vdW-DF2 its top was over 0.1 eV lower (about 14% of a typical barrier) in 24, and that much higher in 11. Only 10 of the lower ones were converged saddles that lead to the products, and those were at most 0.5 eV lower.", "As a test of the program alone, VASP made r²SCAN+rVV10 single points on the same structures for 1099 steps of smaller fragments without spin. Its barriers differed from our DFT code's by a mean 0.004 eV (0.6% of their mean size), and by at most 0.03."], "outcome": "The top is a saddle that was converged on DFT's forces, with a negative curvature along its mode. DFT relaxations from its two sides gave the structures before and after it. Those could stop at 0.05 eV/Å, so either may be a shelf and no true minimum.", "in_rev-vdW-DF2": {"apart": {"Si3H8*": "Si to 1 Si and 2 Ti (×2); H to 1 Ti (×3); Si to 1 Ti", "Br*": "Br to 1 Ti", "HBr*": "Br to 1 Ti", "SiH3SiH2SiH2*": "Si to 1 Si and 1 Ti; H to 1 Ti (×3); Si to 1 Si and 2 Ti (×2)"}, "along_the_path": {"before": {"eV_against_the_top_on_the_structures_mesh": -1.24, "parting_Si8–H9_Å": 1.57, "forming_H9–Br12_Å": 2.73, "bonded": "Si to 1 Si and 2 Ti (×3); H to 1 Ti (×4); Br to 2 Ti"}, "top": {"eV_against_the_top_on_the_structures_mesh": 0.0, "parting_Si8–H9_Å": 2.25, "forming_H9–Br12_Å": 1.49, "bonded": "Si to 1 Si and 2 Ti (×3); H to 1 Ti (×3)"}, "after": {"eV_against_the_top_on_the_structures_mesh": -0.16, "parting_Si8–H9_Å": 2.59, "forming_H9–Br12_Å": 1.49, "bonded": "Si to 1 Si and 2 Ti (×3); H to 1 Ti (×3); Br to 1 Ti"}}, "at_the_top": {"bonds_to_the_slab_Å": {"Si1–Ti(s)": [2.68, 2.72], "Si1–Si(s)": [2.86], "H4–Ti(s)": [1.9], "Si5–Ti(s)": [2.63, 2.77], "Si5–Si(s)": [2.85], "H7–Ti(s)": [1.86], "Si8–Si(s)": [2.67], "Si8–Ti(s)": [2.71, 2.76], "H10–Ti(s)": [1.93]}, "own_bonds_Å": {"Si1–H2": 1.51, "Si1–H3": 1.51, "Si1–H4": 1.61, "Si1–Si5": 2.73, "Si5–H6": 1.51, "Si5–H7": 1.63, "Si5–Si8": 2.42, "Si8–H10": 1.6, "H9–Br12": 1.49}, "bader_charge_e": -1.23, "bader_charges_e": {"Si1": 1.51, "Si5": 0.91, "Si8": 0.85, "Br12": -0.22}, "work_function_eV": {"clean": 4.59, "with_it": 4.92}, "d_band_centre_of_the_bonded_atoms_when_clean_eV": 1.04, "largest_move_of_a_slab_atom_Å": 0.25, "wavenumbers_cm-1": "488i 25 49 62 113 129 171 194 217 238 249 263 306 362 416 458 497 516 561 579 621 635 676 779 903 1195 1266 1319 1477 1533 1538 1887 1959 2043 2051 2057", "structure_Å": "Si1 0.00 0.00 1.66; H2 0.36 1.04 2.70; H3 -0.23 -1.26 2.45; H4 -1.55 0.42 1.50; Si5 2.72 0.27 1.58; H6 2.59 -0.38 2.93; H7 4.26 -0.25 1.44; Si8 3.38 2.60 1.51; H9 2.33 4.40 2.35; H10 4.95 2.60 1.19; H11 3.61 3.19 2.91; Br12 1.27 5.43 2.54; Ti(s) 1.25 -0.39 -0.67; Ti(s) -1.62 0.86 -0.34; Si(s) 0.51 2.23 -0.06; Si(s) 2.70 1.67 -0.90; Ti(s) 4.37 -0.21 -0.42; Ti(s) 4.98 2.85 -0.72; Ti(s) 2.13 4.21 -0.26"}}, "run_times": ["a search for a fragment's poses with the learned potential PET-MAD (75 atoms): 901 s on 16 vCPUs (AMD EPYC).", "a search for a step's saddles with the learned potential PET-MAD (76 atoms): 1,572 s on 16 vCPUs (AMD EPYC).", "rev-vdW-DF2 search for a saddle and its ends in our DFT code, with the learned potential PET-MAD choosing the steps, 2 runs (76 atoms): 406 to 4,076 s each on 16 vCPUs (Intel Xeon).", "rev-vdW-DF2 relaxation of a slab in our DFT code (64 atoms): 52 s on 16 vCPUs (Intel Xeon).", "rev-vdW-DF2 single point on a slab in our DFT code, with a search for lower electronic states, 3 runs (64 to 76 atoms): 60 to 296 s each on 16 vCPUs (AMD EPYC, Intel Xeon).", "r²SCAN+rVV10 single point on a slab in our DFT code, with a search for lower electronic states, 2 runs (64 to 76 atoms): 121 to 346 s each on 16 vCPUs (AMD EPYC, Intel Xeon).", "optB88-vdW single point on a slab in our DFT code, with a search for lower electronic states, 2 runs (64 to 76 atoms): 36 to 72 s each on 16 vCPUs (AMD EPYC, Intel Xeon).", "RPBE single point on a slab in our DFT code, with a search for lower electronic states, 2 runs (64 to 76 atoms): 16 to 32 s each on 16 vCPUs (AMD EPYC, Intel Xeon).", "searches for saddles and their ends with a learned potential, and not DFT (76 atoms): 25 s on one shared H100.", "rev-vdW-DF2 force constants of an adsorbate by finite differences in our DFT code, 2 runs (76 atoms): 388 to 712 s each on 16 vCPUs (AMD EPYC, Intel Xeon)."]}